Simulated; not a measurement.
{"formula": "DyPtSi", "space_group": "Pnma", "property": "optical response and colour of a metal", "method": {"name": "r²SCAN", "program": "our DFT code", "known_error": "In our tests on 21 metals, its reflectance near 633 nm missed the measured one by 4 percentage points in the median, but by 19 to 28 in copper, TiN and AuAl₂, and in an earlier test by 38 in VN."}, "notes": ["The spectrum is that of independent particles, without local fields or spin–orbit coupling. The free electrons' damping isn't calculated, but taken as 0.1 eV. The transitions between bands are smeared by 0.1 eV, and their lifetimes, which would smooth peaks and dips, are left out.", "A reflectance is a flat surface's at normal incidence, and the colour is that of its mirror reflection in daylight. They and ε are means over polarisations. The film is free-standing and has that mean ε, and the sunlight is AM1.5G. The sphere is far smaller than the wavelength, and a value for a range is a mean over photon energy.", "The 4f electrons of Dy are held in the core, so every transition from or to them is missing.", "The lowest plasmon is taken as the first energy at which ε₁ rises through zero with an ε₂ under 2, or under 5 if that zero is sharp. The strongest peak of energy loss can lie far higher. Over 8 eV ε₁ often grazes zero, so the plasmon can be many eV wide, and another zero could have counted. Its energy hasn't been tested against measurement.", "The remaining notes are on the crystal's structure and ground state.", "A real form can lie above another if it is made at high pressure or temperature. DFT can also misrank two forms, as r²SCAN puts rutile above anatase, and hcp Co above bcc.", "Dy is calculated as trivalent, with its 4f electrons held in the core, so their moment and levels are left out. Its PAW file is pslibrary's, regenerated with an added f projector that was set by agreement with VASP.", "The ground state's values with spin–orbit coupling are our DFT code's without it, plus the changes that VASP finds in r²SCAN, since our DFT code can't add it with our PAW files that hold 4f electrons in the core."], "structure": {"cell": {"a": 7, "b": 4.27, "c": 7.426}, "sites": [["Dy", "4c", -0.0039, 0.25, 0.2011], ["Pt", "4c", 0.1998, 0.25, 0.585], ["Si", "4c", 0.3136, 0.25, 0.9122]], "relaxed_in": "r²SCAN", "starting_structure": "a measured one from the Crystallography Open Database"}, "values": {"unscreened_plasma_energy_of_free_electrons_eV": 4.15, "least_unscreened_plasma_energy_over_polarisations_eV": 3.46, "polarisation_of_plasmon_and_onset": "along b", "lowest_plasmon_eV": 16.72, "interband_onset_eV": null, "reflectance_percent": {"450 nm": 40, "550 nm": 45, "633 nm": 46, "650 nm": 46}, "permittivity_at_633_nm": {"ε1": 1.7, "ε2": 15}, "interband_ε2": {"0.5 eV": 39, "0.75 eV": 25, "1 eV": 18, "1.25 eV": 17, "1.5 eV": 20, "2 eV": 14, "3 eV": 11, "5 eV": 9.2}, "colour_CIELAB": {"L*": 72, "a*": 1, "b*": 5, "C*": 5}, "sunlight_absorbed_by_an_opaque_piece_percent": 49, "daylight_through_a_10_nm_film_percent": 34, "width_of_hyperbolic_range_eV": 0.0, "absorption_of_a_small_sphere_in_water_um2_per_um3": {"400 to 700 nm": 18, "700 to 1350 nm": 7.8}, "mean_interband_ε2_from_800_to_2500_nm": 22}, "ground_state": {"method": "r²SCAN", "program": "our DFT code", "energy_above_hull_meV_per_atom": 9, "magnetic_order_without_4f_moments": "none"}, "notes_on_the_results": {"notes": ["The free electrons' plasma energy is 4.15 eV (3.5 along a, 5.1 along b and 3.7 along c). The plasmon is given for light polarised along b, where the crystal conducts best. That polarisation's ε₁ first rises through zero at 1.74 eV, but with an ε₂ of 10 that is too damped to count as a plasmon. The lowest zero that is sharp, or has little loss, is the plasmon at 16.72 eV.", "For light polarised along b, the ε₂ of the transitions between bands is already over 1 at 0.3 eV, the lowest energy that is looked at, so no onset is given. A clear window, in which it stays under 1 just above the plasmon, is looked for only where the plasmon lies under 5 eV.", "At 633 nm, by axis, ε is −1.2 + 21i along a, 1.1 + 11i along b and 5.3 + 12i along c. Depending on the polarisation, it reflects 55% along a, 43% along b and 39% along c, a contrast of 16 points.", "The absorption of a small sphere of it in water has no strong, clear peak between 0.5 and 5 eV, but rises to 44 μm² per μm³ by 5 eV. The sphere's plasmon needs ε₁ near −3.5 and a small ε₂.", "From 0.81 eV to 2.80 eV, ε₁ is negative for one polarisation and positive for another, and that is the widest of several such stretches. But to count as hyperbolic it has to be larger in size than ε₂ in both, and no such range is 0.05 eV wide. Within that stretch it comes nearest at 1.13 eV, where ε is 14 + 19i along a, −13 + 17i along b and −6.1 + 18i along c.", "The remaining notes are on the crystal's structure and ground state.", "The crystal lies 9 meV per atom above another structure of this formula, one from Alexandria in space group Imm2."]}, "run_times": {"this_property": ["Our DFT code, r²SCAN single point with independent-particle optics (12 atoms, 240 k-points, 105 empty bands): 57 min on 4 vCPUs (AMD EPYC)."]}}